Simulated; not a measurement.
{"formula": "WMoO6", "space_group": "R3m", "property": "Seebeck coefficient against doping and temperature", "of": {"carriers": "electrons"}, "method": {"name": "Boltzmann equation at a constant relaxation time, on r²SCAN's bands with spin–orbit coupling", "program": "The DFT code and BoltzTraP2 26.3.1", "known_error": "In our only tests with gaps over 1 eV in r²SCAN, on three oxides and TiCoSb, whose gaps reach 2.2 eV, it fell short of all 14 measured coefficients, typically by a third."}, "notes": ["BoltzTraP2 interpolated the bands from 254 k-points that symmetry leaves distinct, and misses further points near the edges by about 2 meV.", "Each mass is that of one parabolic band with as many electrons and the same conductivity or Seebeck coefficient.", "The values without an axis are for grains of all orientations side by side.", "While one sign of carrier conducts, the coefficient depends on how the relaxation time changes with energy, and not on its length. The second set of values has scattering in proportion to the density of states, which in doped crystals missed measurements by more, nearly always falling short, and sometimes had the wrong sign.", "Doping only moves the Fermi level in the static crystal's bands, which is crude at 10²¹ per cm³. Phonon drag and polarons are left out, and whether the crystal can be so doped or so heated isn't calculated.", "The remaining notes are on the crystal's structure and ground state.", "The gap in r²SCAN is typically 20 to 30% too narrow, by our tests."], "caution": "Some of these results are doubtful; see the notes after them.", "structure": {"cell": {"a": 5.403, "c": 13.37}, "sites": [["W", "3a", 0, 0, 0], ["Mo", "3a", 0, 0, 0.4995], ["O", "9b", 0.1656, 0.8344, 0.6045], ["O", "9b", 0.1663, 0.8337, 0.1048]], "relaxed_in": "r²SCAN", "starting_structure": "a calculated one from the Alexandria database"}, "values": {"net_doping_per_cm3": [1e+18, 1e+19, 1e+20, 1e+21], "seebeck_coefficient_microvolt_per_K": {"300 K": [-614, -416, -218, -72], "600 K": [-699, -501, -306, -143], "900 K": [-764, -566, -370, -191]}, "seebeck_coefficient_with_scattering_by_density_of_states_microvolt_per_K": {"300 K": [-601, -403, -204, -22], "600 K": [-654, -456, -257, -75], "900 K": [-699, -501, -304, -122]}, "seebeck_coefficient_by_axis_microvolt_per_K": {"a": {"300 K": [-615, -416, -218, -72], "600 K": [-698, -500, -304, -141], "900 K": [-761, -563, -366, -187]}, "c": {"300 K": [-614, -415, -218, -73], "600 K": [-702, -504, -309, -147], "900 K": [-770, -572, -376, -198]}}, "conductivity_over_relaxation_time_1e18_per_ohm_m_s": {"300 K": [0.021, 0.21, 2.0, 18], "600 K": [0.019, 0.19, 1.9, 18], "900 K": [0.018, 0.18, 1.8, 18]}, "conductivity_over_relaxation_time_by_axis_1e18_per_ohm_m_s": {"a": {"300 K": [0.02, 0.2, 1.9, 17], "600 K": [0.018, 0.18, 1.8, 17], "900 K": [0.017, 0.17, 1.7, 16]}, "c": {"300 K": [0.023, 0.23, 2.2, 20], "600 K": [0.021, 0.21, 2.1, 20], "900 K": [0.021, 0.21, 2.1, 20]}}, "fermi_level_above_the_conduction_band_bottom_eV": {"300 K": [-0.13, -0.07, 0.0, 0.13], "600 K": [-0.31, -0.19, -0.06, 0.11], "900 K": [-0.5, -0.32, -0.14, 0.07]}, "conductivity_mass_in_electron_masses": {"300 K": [1.4, 1.4, 1.4, 1.6], "600 K": [1.5, 1.5, 1.5, 1.6], "900 K": [1.5, 1.5, 1.6, 1.6]}, "seebeck_mass_in_electron_masses": {"300 K": [2.6, 2.5, 2.4, 2.5], "600 K": [2.5, 2.5, 2.5, 2.9], "900 K": [2.7, 2.7, 2.7, 3.0]}, "highest_power_factor_over_relaxation_time_1e10_W_per_m_K2_s": {"300 K": 10, "600 K": 37, "900 K": 64}, "doping_at_that_power_factor_per_cm3": {"300 K": 2e+20, "600 K": 1e+21, "900 K": 1e+21}, "seebeck_coefficient_at_that_power_factor_microvolt_per_K": {"300 K": -169, "600 K": -143, "900 K": -191}, "gap_of_these_bands_eV": 2.25}, "ground_state": {"method": "r²SCAN", "program": "dft", "energy_above_hull_meV_per_atom": 23, "magnetic_order": "none"}, "notes_on_the_results": {"notes": ["The bands have a gap of 2.25 eV, against a gap of 2.35 eV without spin–orbit coupling.", "Within 0.3 eV of their bottom, the conduction bands have minima at a point near k = (0, 0.15, 0.13) (one valley, in one spin–orbit branch) and at Γ (one valley, 0.15 eV higher). Here k is in the reciprocal axes of the conventional cell. Valleys with a barrier of under 15 meV between them count as one. Where the coupling parts the spins, a valley that is named for a point may lie beside it.", "The highest power factor is sought among the dopings of 10¹⁷ to 10²¹ per cm³ that give the coefficient the carriers' own sign, and leave the Fermi level within 0.5 eV of the gap. At 600 and 900 K it is still rising at one of those limits.", "The remaining notes are on the crystal's structure and ground state.", "Another structure of this formula, one from our own calculations in space group Pmn2_1, lies 19 meV per atom below the crystal."]}, "run_times": {"this_property": ["r²SCAN+SOC single point with band energies, 3 runs (8 atoms, 108 k-points): from 9 s (bands at 79 k-points) to 16 s (bands at 163 k-points) on 16 vCPUs (AMD EPYC), summing to 35 s.", "BoltzTraP2, band interpolation and Boltzmann transport (8 atoms, 18 bands, 254 irreducible k-points): 15 s on 4 vCPUs (AMD EPYC).", "BoltzTraP2, band interpolation and search for valleys (8 atoms, 18 bands, 254 irreducible k-points): 4 s on 4 vCPUs (AMD EPYC).", "Together these used 11 vCPU-minutes."]}}